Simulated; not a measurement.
{"formula": "C6H16Cl2GeP2", "space_group": "C2/c", "property": "orbital make-up of the electronic states", "method": {"name": "r²SCAN+rVV10, with Löwdin's projections of the states", "program": "our DFT code", "known_error": "In our tests on 61 crystals, our DFT code and VASP agreed within 0.05 eV on a centre and 1 point on a share nine times in ten, but another choice of orbitals often changes a share by 10 to 60% of itself, and typically moves a centre by 0.1 eV, or by 0.3 for an early metal's d and 0.7 for a metal's p."}, "notes": ["Our DFT code projects the states on free atoms' orbitals, made orthogonal by Löwdin's method, and our own script averages over energy, so counts and shares are approximate.", "A shell's centre is the mean energy of the middle 80% of its filled states, over all its element's atoms, and its marks are the means around their 10% and 90% points. Its count includes its share of the bonds, so a formally empty shell has one too.", "Energies are from the valence-band top, and states are counted down to −12 eV, or −17 for Ge 4s, Ge 4p, C 2p, P 3p and Cl 3p. A shell may have gaps between its marks, so its centre is a mean and needn't be a level. Weight in a distant band can pull a mark far out, and the centre too.", "The shares of the highest filled and the lowest empty state are means over any states that are degenerate with them. Those within 0.3 eV can differ, since a flatter band nearby can outweigh that state.", "The rest of the states lies in shells that aren't named, such as most elements' outer s, or in no orbital, as between the atoms.", "The remaining notes are on the crystal's structure and ground state.", "In a crystal of molecules, the gap in r²SCAN+rVV10 was typically 35 to 45% narrower than by G₀W₀ in our tests."], "values": {"filled_shells": {"Ge 4s": {"electrons_per_atom": 1.8, "centre_eV": -5.63, "lower_mark_eV": -10.4, "upper_mark_eV": -0.1}, "Ge 4p": {"electrons_per_atom": 2.1, "centre_eV": null, "lower_mark_eV": null, "upper_mark_eV": -0.1}, "C 2p": {"electrons_per_atom": 3.5, "centre_eV": null, "lower_mark_eV": null, "upper_mark_eV": -3.1}, "P 3p": {"electrons_per_atom": 2.8, "centre_eV": null, "lower_mark_eV": null, "upper_mark_eV": -1.5}, "H 1s": {"electrons_per_atom": 0.6, "centre_eV": -5.39, "lower_mark_eV": -8.8, "upper_mark_eV": -3.2}, "Cl 3p": {"electrons_per_atom": 5.6, "centre_eV": -1.58, "lower_mark_eV": -3.1, "upper_mark_eV": -0.8}}, "shares_within_0.3_eV_of_the_valence_band_top_percent": {"Cl 3p": 41, "Ge 4p": 22, "Ge 4s": 21, "P 3p": 7, "C 2p": 5, "H 1s": 2, "the rest": 3}, "shares_within_0.3_eV_of_the_conduction_band_bottom_percent": {"Ge 4p": 43, "P 3p": 16, "C 2p": 7, "H 1s": 6, "Cl 3p": 6, "the rest": 21}, "shares_of_the_highest_filled_state_percent": {"Cl 3p": 37, "Ge 4p": 24, "Ge 4s": 20, "P 3p": 8, "C 2p": 6, "H 1s": 2, "the rest": 3}, "shares_of_the_lowest_empty_state_percent": {"Ge 4p": 30, "P 3p": 16, "H 1s": 11, "Cl 3p": 8, "C 2p": 6, "Ge 4s": 2, "the rest": 27}}, "structure": {"cell": {"a": 9.556, "b": 10.5, "c": 12.06, "beta": 111.23}, "sites": [["Ge", "4e", 0, 0.0139, 0.25], ["C", "8f", 0.0249, 0.2211, 0.0187], ["C", "8f", 0.0789, 0.3357, 0.2478], ["C", "8f", 0.1926, 0.3223, 0.7947], ["P", "8f", 0.109, 0.1902, 0.1759], ["H", "8f", 0.0402, 0.1381, 0.9699], ["H", "8f", 0.0818, 0.3039, 0.9994], ["H", "8f", 0.0941, 0.2418, 0.5055], ["H", "8f", 0.096, 0.4166, 0.1968], ["H", "8f", 0.1328, 0.344, 0.7011], ["H", "8f", 0.1644, 0.3403, 0.3375], ["H", "8f", 0.1536, 0.2318, 0.8179], ["H", "8f", 0.1755, 0.398, 0.8506], ["Cl", "8f", 0.2391, 0.0366, 0.4391]], "relaxed_in": "r²SCAN+rVV10", "starting_structure": "a measured one from the Crystallography Open Database"}, "ground_state": {"method": "r²SCAN+rVV10", "program": "our DFT code", "energy_above_hull_meV_per_atom": 22, "magnetic_order": "none"}, "notes_on_the_results": {"notes": ["Part of Ge 4p lies far down, among the s bands, which pull its lower mark down to −10.3 eV, and can pull its centre too, which comes out at −2.47 eV, so neither is given as a value.", "Part of C 2p lies far down, among the s bands, which pull its lower mark down to −8.1 eV, and can pull its centre too, which comes out at −5.17 eV, so neither is given as a value.", "Part of P 3p lies far down, among the s bands, which pull its lower mark down to −12.7 eV, and can pull its centre too, which comes out at −5.20 eV, so neither is given as a value."]}, "run_times": {"this_property": ["Our DFT code, r²SCAN+rVV10 single point with density of states (54 atoms, 48 k-points, 320-point k-mesh for the density of states): 63 s on 16 vCPUs (AMD EPYC)."]}}